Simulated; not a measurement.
{"formula": "SrCaV2O6", "space_group": "Pmc2_1", "property": "electric field gradients and quadrupole couplings", "method": {"name": "r²SCAN+U (U = 1 eV on V)", "program": "dft", "known_error": "In our tests on 74 crystals, none a known magnet or with a U, 83 quadrupole couplings lay typically 10% from the measured ones, but small ones can be far off, and in four salts with nearly degenerate d orbitals Fe's Mössbauer splittings were mostly 1.6 to 3 times too large."}, "notes": ["The gradients are for atoms at rest. Vzz is the tensor's principal value of largest size. A coupling is the size of eQVzz/h, for the isotope's tabulated quadrupole moment Q (Stone, IAEA, INDC(NDS)-0833, 2021). A site's number counts its element's sites in the structure's order.", "The gradients are those of the magnetic state, whose order, uneven filling of the orbitals or slight distortion can give a site a gradient or an asymmetry that the structure's symmetry forbids. Where it makes a site's atoms differ, the largest is given. An NQR line leaves out the hyperfine field of that order, which would split it.", "The remaining notes are on the crystal's structure and ground state.", "r²SCAN+U can choose the wrong magnetic order, or give one to a crystal that really has none.", "A U can give moments to a compound with one d electron that really has none, as it does the metal SrVO₃, and VO₂, whose ions really pair."], "caution": "Some of these results are doubtful; see the notes after them.", "values": {"sites": {"Sr": {"Vzz_1e21_V_per_m2": -3.8, "asymmetry": 0.31, "isotope": "87Sr", "quadrupole_coupling_size_MHz": 28.0, "highest_NQR_line_MHz": 4.64}, "Ca": {"Vzz_1e21_V_per_m2": -1.6, "asymmetry": 0.41, "isotope": "43Ca", "quadrupole_coupling_size_MHz": 1.58, "highest_NQR_line_MHz": 0.333}, "V": {"Vzz_1e21_V_per_m2": -3.38, "asymmetry": 0.94, "Vzz_axis": "at 74° to its shortest bond (to O)", "isotope": "51V", "quadrupole_coupling_size_MHz": 4.25, "highest_NQR_line_MHz": 0.825}, "O1": {"Vzz_1e21_V_per_m2": 5.36, "asymmetry": 0.34, "isotope": "17O", "quadrupole_coupling_size_MHz": 3.32, "highest_NQR_line_MHz": 0.973}, "O2": {"Vzz_1e21_V_per_m2": 4.93, "asymmetry": 0.32, "isotope": "17O", "quadrupole_coupling_size_MHz": 3.05, "highest_NQR_line_MHz": 0.897}, "O3": {"Vzz_1e21_V_per_m2": 3.33, "asymmetry": 0.7, "isotope": "17O", "quadrupole_coupling_size_MHz": 2.06, "highest_NQR_line_MHz": 0.573}, "O4": {"Vzz_1e21_V_per_m2": 2.8, "asymmetry": 0.31, "isotope": "17O", "quadrupole_coupling_size_MHz": 1.73, "highest_NQR_line_MHz": 0.511}}}, "structure": {"cell": {"a": 7.793, "b": 5.37, "c": 5.335}, "sites": [["Sr", "2a", 0, 0.2481, 0], ["Ca", "2b", 0.5, 0.2476, 0.034], ["V", "4c", 0.2547, 0.2485, 0.5128], ["O", "2a", 0, 0.2844, 0.5135], ["O", "2b", 0.5, 0.1979, 0.5042], ["O", "4c", 0.2359, 0.0359, 0.2421], ["O", "4c", 0.2786, 0.4639, 0.7803]], "relaxed_in": "r²SCAN+U (U = 1 eV on V)", "starting_structure": "a calculated one from the Alexandria database"}, "ground_state": {"method": "r²SCAN+U", "program": "dft", "energy_above_hull_meV_per_atom": 30, "magnetic_order": "antiferromagnetic"}, "notes_on_the_results": {"notes": ["By Löwdin's projections, V's d orbitals hold 3.19 electrons, and dxy + dx²−y² − (dxz + dyz)/2 − dz² is −0.31, with z along the axis of Vzz. These counts move charge from anions to cations, so they compare only between sites with like neighbours, and to about 0.03 electron. A positive imbalance makes Vzz more positive, but uneven p orbitals, which aren't counted, often outweigh it.", "Where the asymmetry is near 1, Vzz's sign and axis say little.", "The remaining notes are on the crystal's structure and ground state.", "The electrons with a U may settle in several states, and this is the lowest that a search found in this cell."]}, "run_times": {"this_property": ["r²SCAN+U single point with electric field gradients (20 atoms, 192 k-points, spin-polarised): 66 s on 16 vCPUs (AMD EPYC).", "r²SCAN+U single point (20 atoms, 192 k-points, spin-polarised): 72 s on 16 vCPUs (AMD EPYC).", "Together these used 37 vCPU-minutes."]}}